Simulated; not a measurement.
{"formula": "Sr2Cu2O5", "space_group": "Pbam", "property": "dilute substitutional solute", "of": {"solute": "Zr"}, "method": {"name": "r²SCAN supercell, relaxed in a fixed cell and corrected for its strain", "program": "dft", "known_error": "In pure non-magnetic metals, plain r²SCAN missed 22 measured heats of solution by 0.13 eV on average and up to 0.5, 32 changes of volume by 0.6 Å³ and up to 3.8, with transition metals' the worst, and 18 bindings with a vacancy by 0.07 eV and up to 0.2, and all three heats at saturation were 0.3 to 0.7 eV too high; no compound was checked."}, "notes": ["One atom of Zr took the place of one of Sr or Cu or O in a supercell of 108 atoms that repeats every 11.0 Å, and the atoms were relaxed in the fixed cell. Each of five unlike sites was calculated.", "An element's sites are numbered in the order in which the structure lists them."], "caution": "The crystal's structure or ground state is in some doubt; see the notes after the results.", "values": {"replaces": "Sr", "heat_of_solution_from_its_element_eV": -9.92, "chemical_potential_of_the_replaced_atom_for_that_heat_from_its_element_eV": -5.33, "heat_of_solution_at_saturation_eV": 0.41, "change_of_volume_Å3_per_solute_atom": -4.5}, "structure": {"cell": {"a": 5.481, "b": 10.898, "c": 3.695}, "sites": [["Sr", "4g", 0.2168, 0.1348, 0], ["Cu", "4h", 0.2436, 0.3783, 0.5], ["O", "2b", 0, 0, 0.5], ["O", "4g", 0.2022, 0.4027, 0], ["O", "4h", 0.0105, 0.732, 0.5]], "relaxed_in": "r²SCAN", "starting_structure": "a calculated one from the Materials Project"}, "ground_state": {"method": "r²SCAN", "program": "dft", "energy_above_hull_meV_per_atom": 55, "magnetic_order": "none"}, "notes_on_the_results": {"notes": ["Its heat of solution on Sr is −9.92 eV, counted from ω-Zr (space group P6/mmm, lower in r²SCAN than its usual form), so dissolving it gives off heat. By these energies the host lies above a mixture of other phases, and so can't grow in equilibrium. The conditions that those would set stand in for its growth, and of them the one that needs the least of its gas is taken, with a chemical potential, counted from the element at 0 K, of −5.33 eV for Sr, in equilibrium with solid SrCu₂O₄ (structure by analogy), solid Sr₄Cu₂O₇ from the Materials Project and solid Sr₂CuO₃ from the Materials Project. Those conditions are richer in its gas than 1 bar at 1000 K, so that limit isn't kept here. The heat would be −9.54 eV on Cu, −7.75 eV on O3, −7.51 eV on O1 and −5.97 eV on O2. At saturation the heat on Sr is 0.41 eV, with chemical potentials, counted from the elements at 0 K, of −10.33 eV for Zr and −5.33 eV for Sr, in equilibrium with solid SrCu₂O₄ (structure by analogy), solid Sr₄Cu₂O₇ from the Materials Project, solid Sr₂CuO₃ from the Materials Project and solid SrZrO₃ from the Materials Project. That heat depends on how stable solid SrCu₂O₄ really is, for which only a predicted structure was used. The higher the heat at saturation, the less dissolves. The host lies 55 meV per atom above its competing phases of other formulas, and is taken as level with them for the chemical potentials, which is a convention: setting them by the host and some of those phases could move a heat by many times that much.", "With the Zr on Sr, relaxing moves the nearest atoms: 10 O by between 0.57 Å inwards and 0.50 Å outwards. The Zr ends 0.27 Å off the site, and as nearest neighbours has 10 O at 2.22 to 3.45 Å and 6 Cu at 3.01 to 3.27 Å. By the cell's stress and the host's bulk modulus, each atom of Zr would shrink the crystal by 4.5 Å³, or 36% of a mean atom's volume. The Zr has next to no moment.", "On Cu the Zr would change the volume by +13.5 Å³, and has 5 O at 1.95 to 2.03 Å. On O1 it would change the volume by +33.6 Å³, ends 1.84 Å off the site, and has 5 O at 1.92 to 2.13 Å. On O2 it would change the volume by +34.3 Å³, ends 0.68 Å off the site, and has 5 O at 2.01 to 2.13 Å.", "With the Zr on O3, a check fails. Of the 60 atoms over 5.1 Å away, it moves 2 by more than the 0.5 Å that is allowed. The largest such move is O's 1.81 Å, so the supercell may be too small for it, or the crystal unstable. With the atom put back, the supercell doesn't return to the crystal's state, but stays 0.81 eV above it. That bears only on a much dearer site's figure.", "No site between the atoms was calculated. Each cell was relaxed again after the Zr had been pushed 0.3 Å off its place, so that no symmetry could hold it. That lowered the cell's energy by 5.33 eV for the lone Zr on O1 and 0.16 eV for the lone Zr on O2, and the results above are for those forms. A lower form may still have been missed. Zero-point motion and the entropy of vibrations are left out.", "The remaining notes are on the crystal's structure and ground state.", "Learned potentials relaxed some other structures of this formula and put them higher, and DFT didn't calculate them, so one may still be lower.", "By the formula's charges, there are holes on its Cu or its anions, which r²SCAN may spread too far. So the real crystal may have moments or a gap, as most other salts with such holes do in our calculations."]}, "run_times": {"this_property": ["Choice of a supercell: 2 s on 16 vCPUs (AMD EPYC).", "r²SCAN single point (18 atoms, 864 k-points): 19 s on 16 vCPUs (AMD EPYC).", "r²SCAN single point, 13 runs: from 19 s (18 atoms, 864 k-points) to 10 min (108 atoms, 144 k-points, spin-polarised) on 16 vCPUs (AMD EPYC), summing to 65 min.", "r²SCAN single point, 5 runs (108 atoms, 144 k-points, spin-polarised): 7.1 to 18 min each on 32 vCPUs, summing to 58 min.", "r²SCAN relaxation in a fixed cell, 22 runs (108 atoms, 3×3×3 k-mesh): from 93 s (5 steps) to 24 min (spin-polarised, 21 steps) on 16 vCPUs (AMD EPYC), summing to 2.6 h.", "Together these used 89 vCPU-hours.", "Its runs, timed or not, include those on the perfect crystal, but not any shared ones behind its elements' energies and its competing phases."]}}